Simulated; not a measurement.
{"formula": "Zn2SeS", "space_group": "P3m1", "property": "self-trapping of a carrier as a small polaron", "of": {"carrier": "electron"}, "method": {"name": "r²SCAN supercell at one k-point, searched from several distortions in PBEsol, with the carrier's self-interaction avoided by taking its energy from an orbital of the distorted, neutral cell and its forces from a run with a twentieth of it, and corrected for the cell's size", "program": "VASP 6.6.1, with our DFT code for the permittivities, and pydefect 0.10.1 for the correction", "known_error": "In 34 cases in oxides and halides, of which only three were free holes, it agreed with measurement on whether a carrier traps itself."}, "notes": ["A starting distortion around a single atom was calculated for Zn, and for no other element.", "The remaining notes are on the crystal's structure and ground state.", "The gap in r²SCAN is typically 20 to 30% too narrow, by our tests."], "caution": "The crystal's structure or ground state is in some doubt; see the notes after the results.", "structure": {"cell": {"a": 3.903, "c": 6.411}, "sites": [["Zn", "1a", 0, 0, 0], ["Zn", "1b", "1/3", "2/3", 0.4775], ["Se", "1a", 0, 0, 0.6166], ["S", "1b", "1/3", "2/3", 0.1136]], "relaxed_in": "r²SCAN", "starting_structure": "a calculated one from the Open Quantum Materials Database"}, "values": {"trapping_energy_eV": 0.0}, "ground_state": {"method": "r²SCAN", "program": "our DFT code", "energy_above_hull_meV_per_atom": 16, "magnetic_order": "none"}, "notes_on_the_results": {"notes": ["The supercell has 48 atoms, and its images lie 10.1 Å apart. In that cell, at one mean-value k-point, away from Γ, VASP relaxed three starting distortions with PBEsol, in which none bound the electron, and then the likeliest of them with r²SCAN. In r²SCAN, at that k-point, the undistorted cell's lowest empty orbital is 47% on Zn, 39% on S and 14% on Se, counting only what lies within spheres about the atoms, which would miss much of it if it is s-like.", "No self-trapped electron was found. Held on a single Zn (one with 3 S and 1 Se neighbours), it costs 1.27 eV more than a free electron at the conduction-band bottom, and is on the verge of spreading out. So the trapping energy is given as 0. A large polaron, wider than the cell, isn't ruled out.", "The remaining notes are on the crystal's structure and ground state.", "Another structure of this formula, one from the Materials Project in space group P-4m2, lies 6 meV per atom below the crystal."]}, "run_times": {"this_property": ["Our DFT code, r²SCAN single point (4 atoms, 144 k-points): 4 s on 4 vCPUs (AMD EPYC).", "Our DFT code, r²SCAN DFPT Γ-point phonons, permittivity and Born charges with their ground state (4 atoms, 240 k-points, further k-points of its own for the field's response): 36 s on 4 vCPUs (AMD EPYC).", "pydefect, finite-size charge corrections: 5 s on 4 vCPUs (AMD EPYC)."]}}